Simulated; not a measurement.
{"formula": "Cs6H2ClF3", "space_group": "C2/m", "property": "band gap", "method": {"name": "HSE06, without phonons or spin–orbit coupling, but for the values that name the coupling", "program": "dft"}, "notes": ["HSE06's band edges were sought on its k-mesh, at points where the ground state's bands lie at or near their edges, and where its own levels pointed to a narrower gap. So a place that symmetry doesn't fix is usually taken from those bands, and is only rough.", "Coordinates of k are in the reciprocal axes of the conventional cell."], "values": {"band_gap_eV": 4.46, "gap_type": "indirect", "valence_top_at": "near k = (0.43, 0.43, 0.44)", "conduction_bottom_at": "zone-boundary point k = (1, 0, −0.5)", "least_direct_gap_eV": 4.54, "least_direct_gap_at": "zone-boundary point k = (1, 0, −0.5)", "band_gap_with_spin_orbit_eV": 4.46}, "structure": {"cell": {"a": 19.31, "b": 4.375, "c": 8.909, "beta": 104.35}, "sites": [["Cs", "4i", 0.1635, 0, 0.5909], ["Cs", "4i", 0.1772, 0, 0.0783], ["Cs", "4i", 0.4958, 0, 0.2785], ["H", "4i", 0.3317, 0, 0.6648], ["Cl", "2a", 0, 0, 0], ["F", "2c", 0, 0, 0.5], ["F", "4i", 0.3348, 0, 0.1711]], "relaxed_in": "r²SCAN+rVV10", "starting_structure": "a calculated one from the Alexandria database"}, "ground_state": {"method": "r²SCAN+rVV10", "program": "dft", "energy_above_hull_meV_per_atom": 29, "band_gap_eV": 3.68, "magnetic_order": "none"}, "notes_on_the_results": {"notes": ["Spin–orbit coupling doesn't change the gap in r²SCAN on this structure, and so is taken not to change HSE06's."], "on_the_method": {"known_error": "In our tests on ten ionic halides to which it gave 4 to 6 eV, HSE06 was 1.1 to 2.6 eV narrower than the measured band gap."}}, "run_times": {"this_property": ["HSE06 single point with band energies (12 atoms, 15 k-points, bands at 7 k-points): 16 s on 16 vCPUs (Intel Xeon).", "r²SCAN single point, 2 runs (12 atoms): 15 s (24 k-points) and 30 s (120 k-points) on 4 vCPUs (Intel Xeon).", "r²SCAN single point with band energies, 2 runs (12 atoms, 24 k-points): 7 s (bands at 64 k-points) and 10 s (bands at 57 k-points) on 16 vCPUs.", "r²SCAN single point with band energies (12 atoms, 24 k-points, bands at 30 k-points): 22 s on 4 vCPUs (Intel Xeon).", "r²SCAN+SOC single point with band energies (12 atoms, 24 k-points, with a search for the band edges over many further k-points): 13 s on 16 vCPUs (Intel Xeon).", "Together these used 17 vCPU-minutes.", "Of these, the runs added for a study of the band edges with spin–orbit coupling (methods run: r²SCAN, r²SCAN+SOC) used 12 vCPU-minutes.", "A calculation may also rest on runs that weren't added for it."]}}